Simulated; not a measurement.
{"formula": "CoTa2Se6", "space_group": "P-1", "property": "one free layer's structure and bands, and the energy to peel it off the crystal", "method": {"name": "r²SCAN+rVV10", "program": "dft", "known_error": "Layers with moments or a Hubbard U are all but untested against measurement, and in our tests of r²SCAN+rVV10 on others its exfoliation energies lay within the wide scatter of measurements for three crystals and 35% under the one measurement for a fourth, and of gapless layers only graphene has been compared, whose work function it put 0.3 eV too low."}, "notes": ["The layer's values leave out spin–orbit coupling.", "The free layer keeps the order of spins that it has within the crystal, and no other was tried.", "r²SCAN can give a metal moments that the real one lacks, so the layer's may be false, and so may the bands that it has with them.", "The shortest contact between the crystal's layers is Se–Se.", "The layer was relaxed with about 14 Å of vacuum between its images, keeping its symmetry, and wasn't tested for distortions or unstable vibrations. Its cell is converged to about 0.3% by its stress, with any steps made between relaxations in fixed cells.", "The space group and the ground state are the bulk crystal's, as are the sizes of the errors in the later notes, though their warnings about the method hold for the layer too.", "The remaining notes are on the crystal's structure and ground state.", "Without a U, r²SCAN+rVV10 can turn an insulating sulfide or selenide with moments into a metal, as r²SCAN did GaV₄S₈ in our tests, though most such metals had no gap in HSE06 either.", "r²SCAN+rVV10 can give a metal moments that are too large, or that the real one lacks, and can choose the wrong order."], "caution": "Some of these results are doubtful; see the notes after them.", "structure": {"free_layer": {"layer_group_in_its_standard_setting": "p-1", "cell": {"a": 3.386, "b": 9.268, "gamma": 95.64}, "columns": ["element", "x", "y", "height_Å", "moment_within_its_sphere_μB"], "atoms": [["Co", 0.0, 0.0, 0.0, 1.14], ["Ta", 0.2992, 0.7058, -0.46, -0.05], ["Ta", 0.7008, 0.2942, 0.46, -0.05], ["Se", 0.8454, 0.8559, -1.885, -0.01], ["Se", 0.7526, 0.5137, -1.383, 0.0], ["Se", 0.1716, 0.2033, -1.347, -0.02], ["Se", 0.8284, 0.7967, 1.347, -0.02], ["Se", 0.2474, 0.4863, 1.383, 0.0], ["Se", 0.1547, 0.1441, 1.885, -0.01]], "relaxed_in": "r²SCAN+rVV10"}, "bulk_crystal": {"cell": {"a": 3.38, "b": 6.536, "c": 9.415, "alpha": 79.57, "beta": 81.47, "gamma": 76.4}, "sites": [["Co", "1a", 0, 0, 0], ["Ta", "2i", 0.3043, 0.0681, 0.2882], ["Se", "2i", 0.0354, 0.2187, 0.7733], ["Se", "2i", 0.2243, 0.7031, 0.8814], ["Se", "2i", 0.3343, 0.7803, 0.5376]], "relaxed_in": "r²SCAN+rVV10", "starting_structure": "a calculated one from the Alexandria database"}}, "values": {"exfoliation_energy_meV_per_Å2": 20.7, "exfoliation_energy_meV_per_atom": 72, "layer_band_gap_eV": 0.0, "layer_states_at_fermi_level_per_eV_per_atom": 0.19, "layer_band_overlap_eV": 0.57, "layer_work_function_eV": 5.35, "layer_magnetic_order": "ferromagnetic", "layer_net_moment_μB_per_formula_unit": 0.9, "layer_thickness_between_outermost_nuclei_Å": 3.77, "layer_strain_when_freed_percent": {"least": -3.0, "greatest": 2.3}, "layer_spacing_in_the_crystal_Å": 6.28, "shortest_contact_between_layers_Å": 3.5}, "ground_state": {"method": "r²SCAN+rVV10", "program": "dft", "energy_above_hull_meV_per_atom": 58, "magnetic_order": "ferromagnetic", "kind_of_order_is_decided_in_this_method": false}, "notes_on_the_results": {"notes": ["The layer's bands overlap only slightly, and the method makes gaps too narrow, so the real layer may have one.", "The remaining notes are on the crystal's structure and ground state.", "The crystal's relaxation began in space group C2/m with 9 atoms in the primitive cell, and didn't keep that symmetry.", "The magnetic order is undecided, since an order that lay near or below parallel spins in rougher runs has no final run on this structure."]}, "run_times": {"this_property": ["r²SCAN+rVV10 single point, 12 runs (spin-polarised): from 45 s (9 atoms, 96 k-points, cell with vacuum) to 8.3 min (36 atoms, 264 k-points) on 16 vCPUs, summing to 51 min.", "r²SCAN+rVV10 relaxation in a fixed cell, 8 runs (36 atoms, 24 k-points, spin-polarised, cell with vacuum): from 1.9 min to 4.7 min (both of those: 5 steps) on 16 vCPUs, summing to 21 min.", "r²SCAN+rVV10 single point with band energies, 2 runs (9 atoms, 96 k-points, spin-polarised, cell with vacuum): 58 s (bands at 28 k-points) and 61 s (bands at 196 k-points) on 16 vCPUs (Intel Xeon).", "Together these used 20 vCPU-hours."]}}